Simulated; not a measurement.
{"formula": "K4CuNi3F12", "space_group": "Im-3m", "property": "magnetic ground state among collinear orders", "method": {"name": "r²SCAN+U (U = 2.4 eV on Ni)", "program": "dft", "known_error": "On oxides and halides with a U in our tests, it told rightly whether a magnet has a net moment or is an antiferromagnet in 158 of 184, missed measured ordered moments by 0.3 μB on average, and gave an order to 10 of 11 that really have none. Its competing phases and elements may have used any of our builds. Put on one zero, their energies agreed within 0.13 meV per atom in nine of ten, but about one magnetic run in fifty ended in another state."}, "notes": ["The moments are spins alone, and a site's is that within a sphere whose radius is about 0.4 of its atom's shortest bond.", "A label such as F1 counts that element's sites, in the structure's order."], "caution": "Some of these results are doubtful; see the notes after them.", "structure": {"cell": {"a": 8.032}, "sites": [["K", "8c", 0.25, 0.25, 0.25], ["Cu", "2a", 0, 0, 0], ["Ni", "6b", 0, 0.5, 0.5], ["F", "12d", 0.25, 0, 0.5], ["F", "12e", 0.2508, 0, 0]], "relaxed_in": "r²SCAN+U (U = 2.4 eV on Ni)", "starting_structure": "a calculated one from the Alexandria database"}, "values": {"magnetic_order": "ferrimagnetic", "kind_of_order_is_decided_in_this_method": true, "net_moment_μB_per_formula_unit": 1.0, "magnetisation_T": 0.045, "site_moments_μB": {"Cu": -0.77, "Ni": [1.73, -1.72], "F1": [0.05, 0.0]}, "list_of_orders": [{"order": "the ground state's order (spins opposed in 2/3 of the Cu–Ni pairs at 4.01 Å and 2/3 of the Ni–Ni pairs at 4.01 Å)", "energy_meV_per_magnetic_atom": -39}, {"order": "spins opposed in 1/3 of the Cu–Ni pairs at 4.01 Å and 2/3 of the Ni–Ni pairs at 4.01 Å", "energy_meV_per_magnetic_atom": -33}, {"order": "spins opposed in all of the Cu–Ni pairs at 4.01 Å and all of the Ni–Ni pairs at 4.01 Å", "energy_meV_per_magnetic_atom": -30}, {"order": "Cu opposed to Ni (spins opposed in all of the Cu–Ni pairs at 4.01 Å and none of the Ni–Ni pairs at 4.01 Å)", "energy_meV_per_magnetic_atom": 0}]}, "ground_state": {"method": "r²SCAN+U", "program": "dft", "energy_above_hull_meV_per_atom": 13}, "notes_on_the_results": {"notes": ["By their coarse meshes of k-points, the list's energies can be several meV off.", "Spins are opposed in 2/3 of the Cu–Ni pairs at 4.02 Å and in 2/3 of the Ni–Ni pairs at 4.02 Å. The pairs that F bridges at over 140° are Cu–F–Ni at 4.02 Å (180°), 2/3 opposed; and Ni–F–Ni at 4.02 Å (180°), 2/3 opposed.", "This is the lowest state found from 17 collinear starts. The list's distances and energies, per Cu or Ni atom, are from rougher runs with fewer k-points, on the structure to which parallel spins first relaxed. With the two compared states relaxed and with the full k-points, this state lies 26 meV per Cu or Ni atom below the state that parallel spins led to. Some spins of a parallel start turned over by themselves, so there is no relaxed parallel state to compare with. The list leaves out further states, from −27 up. In the list, the states at −30 and 0 are metals.", "The state that parallel spins led to gains 46 meV per Cu or Ni atom on leaving the crystal's symmetry, under which the electrons share a degenerate level's orbitals equally. That comes from filling some of those orbitals rather than others, together with the distortion, and mostly from the filling if the atoms hardly move. The comparison of the orders allows for it.", "In its magnetic order, a distortion strains the crystal by up to 2.0% and shifts atoms by up to 0.08 Å, which is averaged out in the structure that is given. Before that averaging, Cu has 6 F (4 at 1.95 and 2 at 2.14 Å); 1/3 of Ni has 6 F (2 at 1.96 and 4 at 2.01 Å) and 2/3 has 6 F (2 at 1.96, 2 at 2.02 and 2 at 2.05 Å).", "The crystal has moments on Cu, which has no U, and in our tests on such compounds the gap in r²SCAN+U was typically a third of HSE06's."]}}